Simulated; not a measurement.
{"formula": "GaNbF6", "space_group": "P312", "property": "electric field gradients and quadrupole couplings", "method": {"name": "r²SCAN", "program": "dft", "known_error": "In our tests on 74 crystals, 83 quadrupole couplings of various elements lay typically 10% from the measured ones, and within 25% four times in five, though small ones can be far off."}, "notes": ["The gradients are for atoms at rest. Vzz is the tensor's principal value of largest size. A coupling is the size of eQVzz/h, for the isotope's tabulated quadrupole moment Q (Stone, IAEA, INDC(NDS)-0833, 2021).", "The remaining notes are on the crystal's structure and ground state.", "The gap of a halide in r²SCAN is typically 25 to 35% too narrow, by our tests."], "values": {"sites": {"Ga": {"Vzz_1e21_V_per_m2": -1.28, "asymmetry": 0.0, "Vzz_axis": "along c", "isotope": "69Ga", "quadrupole_coupling_size_MHz": 5.28, "highest_NQR_line_MHz": 2.64}, "Nb": {"Vzz_1e21_V_per_m2": -1.53, "asymmetry": 0.0, "isotope": "93Nb", "quadrupole_coupling_size_MHz": 11.8, "highest_NQR_line_MHz": 1.97}, "F": {"Vzz_1e21_V_per_m2": 4.05, "asymmetry": 0.13}}}, "structure": {"cell": {"a": 5.3, "c": 5.81}, "sites": [["Ga", "1a", 0, 0, 0], ["Nb", "1d", "1/3", "2/3", 0.5], ["F", "6l", 0.0415, 0.3747, 0.3079]], "relaxed_in": "r²SCAN", "starting_structure": "a calculated one from the Alexandria database"}, "ground_state": {"method": "r²SCAN", "program": "dft", "energy_above_hull_meV_per_atom": 75, "magnetic_order": "none"}, "notes_on_the_results": {"notes": ["By Löwdin's projections, Ga's p orbital along the axis of Vzz holds 0.19 electrons, and the two across it 0.13 each on average. These counts move charge from anions to cations, so they compare only between sites with like neighbours, and to about 0.03 electron. In our tests an imbalance of under 0.2 electron followed the gradient poorly."]}, "run_times": {"this_property": ["r²SCAN single point with electric field gradients (8 atoms, 7×7×7 k-mesh): 9 s on 4 vCPUs (AMD EPYC).", "r²SCAN single point (8 atoms, 7×7×7 k-mesh): 10 s on 4 vCPUs (AMD EPYC).", "Together these used 76 vCPU-seconds."]}}